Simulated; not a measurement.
{"material": "amorphous SiO₂/largely crystalline HfO₂ with an oxide layer of 50% Tb and 50% Zr", "family": "dipole layers between amorphous silica and largely crystalline hafnia", "design": {"dopant": "Zr", "codopant": "Tb", "share": 50}, "added_cations_1e14_per_cm2": {"Tb": 3.63, "Zr": 3.63}, "method": "Learned potentials made this structure. NEP89 quenched the two films, and PET-MAD relaxed them, and then, with every mass set to 25 u, melted the middle of the stack at 5000 K, held it at 3200 K for 4.5 ps, cooled it to 1400 K in 9 ps and then to 100 K, and relaxed it. r²SCAN in our DFT code at 500 eV (PAW, Γ point, dipole correction) then relaxed it for up to 12 steps, towards 0.12 eV/Å. Atoms tagged 0 stayed where the potentials put them, and those tagged 2 moved as one body. The undoped stacks' and crystalline oxides' values were calculated beforehand in our DFT code, with the same PAW files. A threshold shift is the vacuum step of a blank, which is the same stack with a layer of HfO₂, less this stack's. The learned potential is poor for open 4f shells, so it melted Y in place of Tb, and only the DFT relaxation tells the two apart. There Tb is trivalent, with its 4f electrons held in the core, so their levels are left out of the gap.", "check_against_measurements": "This method missed its check: for six elements, differences between mean shifts were 0.32 V off, where 0.25 was allowed and predicting no change gives 0.44. That supports a large change's direction, and not its size. The other quantities are unchecked. No measured shift was compared for Tb. No measured shift was compared for Zr.", "limits": "There is no silicon channel, gate metal or fixed charge, and the layer was put at the interface by hand. The potentials have no explicit long-range electrostatics. PET-MAD's energies favour large dipoles more than r²SCAN's do, so it probably exaggerates differences between layers. The slab's free faces can set its gap. The melt's height is fixed by an assumed volume for each oxide, which the added thickness mostly repeats.", "note": "This is one small glass. Its step scatters from glass to glass by 0.6 to 1.2 V, depending on the layer, so only the mean of many is a prediction. A state's shares are as our DFT code divides it among the atoms, and another division would give other shares.", "caution": "Some of these results are doubtful; see the notes after them.", "zero_of_the_shifts": "The blank only adds HfO₂ to HfO₂, which should shift nothing, yet its vacuum step lies 0.26 ± 0.05 V from that of the stack with no layer, for an unknown cause. So the zero of these shifts is unsure by about that much, and those from the blank were mostly more negative than the measured ones.", "threshold_shift_of_all_cells_V": {"mean": -0.348, "standard_error": 0.06, "cells": 125, "mean_from_the_stack_with_no_layer": -0.085}, "r2SCAN": {"vacuum_step_hafnia_less_silica_eV": 0.058, "slab_gap_eV": 4.309, "highest_filled_state_shares": {"Si": 0.03, "O": 0.95, "Hf": 0.0, "Tb": 0.01, "Zr": 0.0}, "lowest_empty_state_shares": {"Si": 0.0, "O": 0.37, "Hf": 0.59, "Tb": 0.0, "Zr": 0.03}, "threshold_shift_V": -0.454, "largest_force_left_eV_per_angstrom": 0.111, "dopants": {"Tb": {"effective_coordination_number": 5.51, "oxygen_bond_angstrom": 2.263, "share_of_its_oxygens_on_Si": 0.5, "share_of_its_oxygens_on_Hf": 0.44}, "Zr": {"effective_coordination_number": 5.05, "oxygen_bond_angstrom": 2.066, "share_of_its_oxygens_on_Si": 0.35, "share_of_its_oxygens_on_Hf": 0.6}}, "Si_O_Si_bridges": 39, "oxygens_on_one_Si": 18, "O_O_bonds": 0}, "structure_from_the_learned_potentials": {"cell_angstrom": [10.5, 10.5, 30.0], "elements": "Si O O Si Si Si Si O O Si Si O Si O O O O O O Si O O Si O O O O Si O Si O Si O O O O O O Si O O O Si O Si O Si Si O Si O Si Si O O Si O O O O O O O Si O Si O O O O O O O O O O Hf O O O O O O Hf Hf O Hf Hf Hf Hf O Hf O O Hf Hf Hf O O O O O O Hf Hf O O O O O O O Hf O O Hf O O O O O Hf O Hf O O O O O O O Hf O Hf O Hf Hf O O O Hf O Hf Hf O O Tb Zr O O Zr O Tb Tb Zr O O O Zr O O O O Tb O O", "tags": "1110011111001010100011011001101010001010101110000111001010011011011101011112112112111111121112112111212211211121221112212111221212211211211122111111111111111111111111", "positions_angstrom": [[1.908, 1.758, 13.891], [5.612, 5.686, 11.374], [3.97, 7.648, 10.8], [3.596, 3.694, 6.557], [5.059, 10.08, 8.377], [6.099, 4.877, 12.731], [4.101, 10.053, 13.696], [8.539, 8.284, 14.343], [3.162, 10.463, 18.015], [4.917, 2.611, 11.291], [6.963, 6.134, 8.144], [6.933, 4.547, 8.435], [10.493, 9.376, 10.762], [4.485, 0.013, 5.166], [5.616, 5.863, 13.938], [4.47, 0.942, 7.681], [0.115, 4.471, 11.683], [0.477, 1.61, 7.824], [4.698, 9.013, 7.229], [1.615, 8.083, 7.016], [6.766, 3.971, 17.822], [10.194, 5.832, 9.293], [4.222, 6.594, 6.51], [8.705, 3.802, 10.284], [6.2, 2.87, 10.294], [10.227, 4.294, 7.166], [6.672, 10.283, 8.543], [3.216, 9.051, 10.846], [9.665, 7.654, 16.877], [5.058, 1.201, 6.163], [5.128, 3.55, 12.628], [3.952, 9.093, 5.765], [10.221, 0.124, 9.727], [4.401, 7.62, 5.229], [2.312, 8.982, 5.806], [0.42, 6.954, 6.943], [8.874, 0.55, 17.408], [8.428, 6.353, 7.442], [3.025, 3.95, 9.404], [5.656, 6.439, 7.252], [10.055, 9.591, 12.341], [4.059, 3.789, 8.104], [3.982, 6.108, 11.254], [3.291, 5.418, 9.961], [7.424, 3.354, 9.387], [4.502, 2.638, 5.713], [7.608, 0.792, 7.644], [0.862, 3.185, 7.641], [8.03, 2.126, 8.516], [8.003, 7.54, 10.673], [3.515, 2.905, 10.533], [9.625, 5.141, 10.644], [9.959, 5.845, 7.682], [2.048, 3.235, 6.541], [9.342, 8.362, 10.197], [10.395, 0.1, 8.078], [7.039, 7.155, 9.409], [1.39, 3.783, 9.068], [3.802, 5.15, 5.908], [4.172, 9.845, 9.723], [5.002, 1.096, 11.673], [8.996, 0.065, 7.215], [3.962, 8.997, 14.965], [6.372, 5.542, 17.356], [0.916, 9.347, 7.817], [9.812, 9.254, 13.927], [2.266, 3.237, 14.433], [3.326, 9.573, 12.36], [6.688, 1.162, 6.328], [3.197, 5.828, 12.598], [2.917, 7.122, 7.424], [8.616, 6.204, 11.336], [3.62, 10.326, 20.693], [8.247, 8.721, 18.582], [0.959, 6.201, 18.095], [6.853, 0.268, 24.834], [7.983, 3.923, 19.449], [9.795, 2.942, 14.204], [8.782, 6.045, 23.193], [0.718, 1.965, 17.667], [4.69, 3.274, 15.454], [10.047, 4.004, 22.452], [6.46, 1.504, 19.845], [10.366, 0.578, 18.884], [0.633, 6.969, 15.675], [9.5, 5.365, 19.598], [0.459, 4.043, 18.386], [5.209, 6.924, 20.259], [0.353, 2.407, 21.532], [5.38, 5.845, 23.703], [9.162, 7.55, 21.007], [5.77, 2.376, 21.818], [1.156, 0.645, 20.505], [3.693, 9.436, 23.661], [7.186, 10.033, 19.998], [10.457, 5.98, 21.848], [7.719, 7.623, 22.487], [4.034, 2.414, 20.707], [6.483, 8.565, 16.194], [5.28, 0.589, 16.315], [6.765, 4.846, 24.677], [2.52, 6.385, 15.901], [0.485, 7.546, 22.957], [5.613, 9.887, 23.643], [2.496, 9.044, 19.568], [6.525, 8.427, 20.942], [7.526, 2.711, 22.744], [6.125, 6.224, 21.876], [7.772, 2.575, 15.626], [3.568, 7.8, 21.186], [2.104, 2.508, 22.578], [1.38, 3.736, 20.249], [2.857, 0.58, 22.406], [6.178, 7.915, 23.813], [9.298, 10.472, 14.936], [9.948, 7.551, 18.963], [3.831, 5.376, 19.824], [6.498, 0.3, 22.026], [4.738, 4.132, 22.68], [0.668, 9.297, 18.412], [3.626, 6.576, 24.205], [3.096, 4.161, 21.394], [2.26, 4.049, 17.47], [9.772, 1.816, 15.943], [8.661, 9.302, 23.105], [10.005, 0.836, 22.548], [7.406, 5.782, 16.14], [9.017, 2.432, 24.783], [10.151, 5.653, 14.733], [1.953, 5.671, 22.171], [4.573, 1.322, 23.23], [5.983, 2.437, 16.508], [6.714, 3.967, 20.777], [8.295, 0.96, 23.664], [0.953, 7.947, 20.415], [10.302, 9.344, 21.869], [8.419, 4.087, 23.878], [1.114, 1.624, 12.508], [9.156, 10.291, 20.347], [9.546, 2.589, 19.713], [2.576, 7.704, 22.961], [1.571, 9.635, 22.709], [4.53, 1.056, 19.232], [3.071, 5.844, 17.835], [5.727, 9.946, 13.485], [4.446, 2.491, 17.956], [3.594, 4.966, 14.495], [9.884, 2.641, 12.254], [8.408, 1.438, 11.903], [7.612, 4.466, 13.138], [4.665, 9.317, 16.867], [3.67, 7.821, 18.44], [6.432, 7.914, 13.996], [2.829, 2.115, 16.496], [8.354, 9.158, 16.544], [7.16, 8.384, 11.76], [4.835, 5.662, 16.872], [0.646, 8.545, 14.501], [8.557, 4.513, 14.987], [3.347, 0.946, 14.098], [5.652, 9.824, 18.703], [1.585, 8.99, 10.585], [1.11, 1.179, 15.217], [6.837, 0.108, 11.646], [6.516, 6.335, 18.771], [9.63, 3.825, 16.89]]}, "structure_after_r2SCAN": {"cell_angstrom": [10.5, 10.5, 30.0], "elements": "Si O O Si Si Si Si O O Si Si O Si O O O O O O Si O O Si O O O O Si O Si O Si O O O O O O Si O O O Si O Si O Si Si O Si O Si Si O O Si O O O O O O O Si O Si O O O O O O O O O O Hf O O O O O O Hf Hf O Hf Hf Hf Hf O Hf O O Hf Hf Hf O O O O O O Hf Hf O O O O O O O Hf O O Hf O O O O O Hf O Hf O O O O O O O Hf O Hf O Hf Hf O O O Hf O Hf Hf O O Tb Zr O O Zr O Tb Tb Zr O O O Zr O O O O Tb O O", "tags": "1110011111001010100011011001101010001010101110000111001010011011011101011112112112111111121112112111212211211121221112212111221212211211211122111111111111111111111111", "positions_angstrom": [[2.006, 1.689, 13.786], [5.649, 5.634, 11.303], [4.049, 7.635, 10.755], [3.596, 3.694, 6.557], [5.059, 10.08, 8.377], [6.159, 4.85, 12.673], [4.2, 10.003, 13.636], [8.667, 8.2, 14.284], [3.327, 10.421, 17.926], [4.929, 2.596, 11.273], [6.963, 6.134, 8.144], [6.933, 4.547, 8.435], [10.545, 9.343, 10.712], [4.485, 0.013, 5.166], [5.678, 5.85, 13.856], [4.47, 0.942, 7.681], [0.16, 4.459, 11.65], [0.477, 1.61, 7.824], [4.698, 9.013, 7.229], [1.615, 8.083, 7.016], [6.902, 3.908, 17.688], [10.219, 5.834, 9.284], [4.222, 6.594, 6.51], [8.728, 3.812, 10.247], [6.223, 2.833, 10.282], [10.227, 4.294, 7.166], [6.672, 10.283, 8.543], [3.255, 9.016, 10.822], [9.839, 7.595, 16.782], [5.058, 1.201, 6.163], [5.172, 3.533, 12.596], [3.952, 9.093, 5.765], [10.251, 0.124, 9.724], [4.401, 7.62, 5.229], [2.312, 8.982, 5.806], [0.42, 6.954, 6.943], [9.029, 0.48, 17.33], [8.428, 6.353, 7.442], [3.027, 3.957, 9.4], [5.656, 6.439, 7.252], [10.115, 9.554, 12.279], [4.059, 3.789, 8.104], [4.028, 6.093, 11.21], [3.298, 5.434, 9.92], [7.435, 3.357, 9.383], [4.502, 2.638, 5.713], [7.608, 0.792, 7.644], [0.862, 3.185, 7.641], [8.03, 2.126, 8.516], [8.059, 7.542, 10.631], [3.527, 2.924, 10.531], [9.654, 5.134, 10.632], [9.959, 5.845, 7.682], [2.048, 3.235, 6.541], [9.397, 8.341, 10.119], [10.395, 0.1, 8.078], [7.059, 7.162, 9.396], [1.39, 3.783, 9.068], [3.802, 5.15, 5.908], [4.178, 9.844, 9.71], [4.995, 1.075, 11.63], [8.996, 0.065, 7.215], [4.099, 8.916, 14.876], [6.511, 5.472, 17.23], [0.916, 9.347, 7.817], [9.91, 9.195, 13.86], [2.37, 3.161, 14.331], [3.369, 9.515, 12.337], [6.688, 1.162, 6.328], [3.235, 5.815, 12.546], [2.917, 7.122, 7.424], [8.654, 6.209, 11.318], [3.829, 10.265, 20.572], [8.422, 8.64, 18.484], [1.127, 6.123, 17.988], [7.046, 0.206, 24.701], [8.179, 3.84, 19.286], [9.928, 2.884, 14.1], [8.976, 5.982, 23.061], [0.884, 1.9, 17.531], [4.842, 3.208, 15.32], [10.24, 3.942, 22.32], [6.658, 1.46, 19.718], [10.557, 0.507, 18.767], [0.786, 6.931, 15.572], [9.69, 5.287, 19.482], [0.648, 3.97, 18.255], [5.402, 6.876, 20.14], [0.54, 2.348, 21.408], [5.574, 5.782, 23.571], [9.349, 7.476, 20.886], [5.96, 2.341, 21.701], [1.361, 0.585, 20.368], [3.887, 9.374, 23.529], [7.374, 9.984, 19.875], [10.643, 5.915, 21.726], [7.913, 7.56, 22.355], [4.223, 2.356, 20.586], [6.615, 8.529, 16.107], [5.335, 0.547, 16.188], [6.959, 4.784, 24.545], [2.675, 6.393, 15.83], [0.679, 7.483, 22.825], [5.806, 9.825, 23.511], [2.671, 9.007, 19.462], [6.719, 8.371, 20.806], [7.72, 2.649, 22.612], [6.302, 6.164, 21.746], [7.913, 2.5, 15.507], [3.752, 7.746, 21.053], [2.298, 2.445, 22.446], [1.578, 3.663, 20.108], [3.051, 0.517, 22.274], [6.372, 7.853, 23.681], [9.392, 10.408, 14.86], [10.132, 7.474, 18.858], [4.018, 5.322, 19.712], [6.692, 0.238, 21.894], [4.932, 4.069, 22.548], [0.858, 9.232, 18.286], [3.82, 6.514, 24.073], [3.278, 4.1, 21.269], [2.439, 3.992, 17.312], [9.896, 1.744, 15.851], [8.855, 9.24, 22.972], [10.199, 0.774, 22.416], [7.537, 5.736, 16.01], [9.211, 2.369, 24.65], [10.299, 5.582, 14.682], [2.147, 5.608, 22.039], [4.767, 1.26, 23.098], [6.115, 2.37, 16.373], [6.95, 3.917, 20.64], [8.489, 0.898, 23.532], [1.13, 7.886, 20.286], [10.493, 9.279, 21.754], [8.613, 4.025, 23.746], [1.234, 1.548, 12.39], [9.352, 10.214, 20.225], [9.746, 2.511, 19.595], [2.77, 7.641, 22.829], [1.765, 9.572, 22.577], [4.724, 1.012, 19.118], [3.229, 5.789, 17.746], [5.818, 9.934, 13.394], [4.622, 2.447, 17.848], [3.681, 4.922, 14.446], [10.01, 2.582, 12.157], [8.485, 1.436, 11.864], [7.671, 4.441, 13.076], [4.796, 9.248, 16.781], [3.84, 7.783, 18.318], [6.531, 7.883, 13.921], [2.995, 1.996, 16.373], [8.494, 9.076, 16.473], [7.237, 8.402, 11.711], [4.972, 5.592, 16.753], [0.769, 8.506, 14.397], [8.694, 4.445, 14.89], [3.446, 0.889, 14.045], [5.852, 9.783, 18.561], [1.63, 8.948, 10.534], [1.196, 1.092, 15.087], [6.881, 0.13, 11.552], [6.673, 6.282, 18.63], [9.737, 3.748, 16.819]]}, "notes_on_the_results": {"known_limit": "Where our DFT code holds a lanthanide's 4f shell in the core, it uses pslibrary's PAW files with an added f projector. That projector was set by agreement with VASP, so a repeat in VASP isn't wholly independent. "}, "run_times": ["melt and quench of 2 cells with the learned potential PET-MAD, 64 runs (166 atoms): 2,493 to 5,575 s each on 4 vCPUs (AMD EPYC, Intel Xeon).", "r²SCAN relaxation in our DFT code, 127 runs (166 atoms): 112 to 939 s each on 16 vCPUs (AMD EPYC, Intel Xeon).", "HSE06 single point in our DFT code, 4 runs (166 atoms): 434 to 899 s each on 16 vCPUs (AMD EPYC, Intel Xeon)."]}